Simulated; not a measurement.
{"formula": "Ba2La2MnW2O12", "space_group": "R-3m", "property": "refractive index and optical absorption", "method": {"name": "r²SCAN+U by independent particles, moved to HSE06's gap, without excitons, local fields, phonons or spin–orbit coupling", "program": "dft", "known_error": "We have no test on magnets, and in our tests on 54 other crystals with direct gaps over 1.2 eV, it missed the refractive index measured below the gap by 3% on average."}, "notes": ["In a magnet one shift for all transitions is crude, and those within an ion's own shell, which colour many such crystals, are missing. If p, d or f levels of W form a band edge, spin–orbit coupling mixes them, which can brighten a weak or forbidden transition, though not one that parity forbids, and can shrink the spread between polarisations. r²SCAN+U misplaces the f levels of La, so the transitions from or to them are unreliable.", "The onsets share the error of HSE06's gap. In our tests on 44 magnetic insulators of 3d metals, HSE06 missed the measured gap, mostly an edge of absorption, by 0.7 eV on average, and was usually too wide.", "The remaining notes are on the crystal's structure and ground state.", "In our tests on oxides of divalent Mn or Ni, the gap in r²SCAN with a U was mostly too narrow, by up to 1.8 eV.", "r²SCAN+U can choose the wrong magnetic order, or give one to a crystal that really has none."], "caution": "Some of these results are doubtful; see the notes after them.", "structure": {"cell": {"a": 5.72, "c": 27.397}, "sites": [["Ba", "6c", 0, 0, 0.1335], ["La", "6c", 0, 0, 0.2942], ["Mn", "3a", 0, 0, 0], ["W", "6c", 0, 0, 0.4202], ["O", "18h", 0.1517, 0.8483, 0.6277], ["O", "18h", 0.1656, 0.8344, 0.4513]], "relaxed_in": "r²SCAN+U (U = 1.7 eV on Mn and 3 eV on W)", "starting_structure": "a calculated one from the Materials Project"}, "values": {"refractive_index_at_long_wavelengths": 2.2, "electronic_permittivity": 4.85, "refractive_index_at_589_nm": 2.32, "refractive_index_at_589_nm_by_polarisation": {"across c": 2.36, "along c": 2.23}, "birefringence_at_long_wavelengths": 0.085, "birefringence_at_589_nm": 0.137, "abbe_number": null, "onset_of_direct_absorption_at_1_per_μm_eV": 2.62, "onset_above_band_gap_eV": 0.12, "onset_of_direct_absorption_at_10_per_μm_eV": 2.78, "direct_absorption_at_589_nm_per_μm": 0, "efficiency_of_an_ideal_solar_cell_0.5_μm_thick_by_direct_absorption_percent": 10.0}, "ground_state": {"method": "r²SCAN+U", "program": "dft", "energy_above_hull_meV_per_atom": 41, "magnetic_order": "antiferromagnetic"}, "notes_on_the_results": {"notes": ["Every transition is moved up by 0.77 eV, which makes the least direct gap 2.50 eV, as in HSE06. That is also its band gap, to within 0.02 eV.", "The transition across r²SCAN+U's least direct gap is forbidden or nearly so: its Kane energy 2|p|²/m is under 0.01 eV. The first transition at that point whose mean Kane energy is 1 eV or more lies 3.03 eV higher.", "Some polarisation reaches 1 per μm at 2.52 eV, and at 2.69 eV all of them do, a spread of 0.17 eV. By axis, it is first reached at 2.60 eV across c and 2.69 eV along c. In between, the strongest absorption falls back to 1.2 per μm, at 2.60 eV.", "Up to 10 eV, the mean ε₂, smoothed, has peaks of 2.2 at 2.9 eV, 0.22 at 3.7 eV, 0.83 at 4.6 eV and 7.5 at 6.2 eV.", "The mean index rises by 0.2073 from 656 to 486 nm, for an Abbe number of 6.4, which doesn't count, since the crystal absorbs at or near those wavelengths.", "Sunlight (AM1.5G) offers 6.3 mA/cm² above the band gap of 2.49 eV, of which a film 500 nm thick on a mirror, with no reflection at its front, absorbs 5.0. With only the radiative loss of a perfect absorber with that gap, a film's efficiency would be 10.0%.", "The order of its spins splits polarisations that the given structure makes alike, so the spread of the onsets is unsure, and the birefringence may owe something to that order."]}, "run_times": {"this_property": ["HSE06 single point with band energies (38 atoms, 18 k-points, bands at 4 k-points, spin-polarised): 9.0 min on 32 vCPUs (Intel Xeon).", "r²SCAN+U single point with independent-particle optics, 2 runs (38 atoms, 100 k-points, spin-polarised): 3.8 min (1 k-point for the optics, 152 empty bands) and 70 min (210 empty bands) on 16 vCPUs.", "Together these used 24 vCPU-hours."]}}